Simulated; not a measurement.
{"what": "The passage of one Au atom through monolayer 1H-NbS₂ with no defect.", "series": ["Metals through monolayer 1H-NbS₂ with no defect (the metal changes)", "Au through openings in monolayer 1H-NbS₂ (the opening changes)", "Au through sheets with no defect (the sheet changes)"], "method": "Plane-wave PAW DFT in our DFT code, with a smooth cutoff about 420 eV, Gaussian smearing of 0.1 eV, a dipole correction and a search for lower electronic states at each minimum and top. Structures, and every value that names no other method, are from rev-vdW-DF2 on a shifted 2×2 k-mesh, at its own lattice constant. The values of r²SCAN+rVV10, RPBE are single points at those structures, and not their own minima or saddles. RPBE has no dispersion. In our tests r²SCAN+rVV10 made cells of this sheet magnetic with no guest, which is probably false and makes that method's values noisy. Each value under energies includes the change that rev-vdW-DF2 gave on a shifted 4×4 k-mesh. The periodic cell is neutral, with one guest, and the sheet free-standing, with no substrate, metal film or field. Energies are static, with no zero-point or thermal terms, and with collinear spin and no spin–orbit coupling.", "search": "The learned potential PET-MAD-S 1.6 proposed the structures: it dropped the atom on up to ten spots of each face (or of one, where they're alike) and put it at 16 random places in the sheet, all within 2.5 Å of the cell's middle, and relaxed 14 ways through, of which 3 had their minima relaxed in DFT. The minima and tops given here were then relaxed in rev-vdW-DF2, with every atom free and the cell fixed, the tops by a climbing elastic band. The atom was also dropped on any of the usual sites that those lacked in rev-vdW-DF2 itself. The path is the lowest over all those hops, which may be joined through copies by symmetry. Hops that looked far lower than the highest weren't climbed. No path was tried on which the atom stays behind in place of one of the sheet's, so a lower route may exist. The landings and the path were chosen on the coarser k-mesh. In choosing the deepest minimum, one more within 0.15 eV of the lowest was also compared on the finer one.", "lab_check": "The barriers are unchecked, as we found no measured one for a metal's passage through a known opening. Against related measurements, mostly on supported sheets or bulk crystals, r²SCAN+rVV10 missed two of our marks. Taking a top under the free atom's energy plus 0.3 eV as passable, it gave 4 of 5 reported outcomes (3 of them inferred with DFT's help), but not the only one that was blocked, Au at bilayer silica. For K on graphene it gave a binding 46% (0.46 eV) stronger, and a height just over 7% lower, than those on graphite, against marks of 25% and 7%. It met our marks on 6 bond lengths in graphene's holes (1.2% off on average; 4 are EXAFS fits of N-doped carbon powders) and on adatoms' sites and magnetism (5 of 6 right, but not Co's site).", "known_errors": "The search can miss a lower path or minimum. A second one, with other random starts and twice the effort, moved 5 of 58 random cases' barriers by over 0.1 eV: one down by 0.4 eV (53%), and four up by 8 to 14%. Another learned potential led DFT to a barrier over 0.1 eV lower in 2 of 27 (by 4 to 5%), and to such a deeper minimum in 1 of 28 (by 7% of its binding). Cells about twice as large moved 10 barriers by 0.05 eV on average (1.5% of their mean, but 45% of the smallest), and their binding energies by up to 7%, though the cases that depend most on the k-mesh weren't among them. In 4 cases VASP, on the same structures, differed by up to 0.02 eV in the barrier (at most 8%) and up to 0.13 eV in the binding energy (29% of that one).", "definitions": "A minimum counts if the guest has pulled none of the sheet's atoms from its place, or else only where no other was found. A landing is the lowest such one that an atom dropped from that side relaxed into, which can lie within the sheet, or at which the proposed paths stopped at over 2.1 Å from the middle on that side, if the way from there has the same top. A barrier is the path's top over that landing, so it leaves out the energy to get away again afterwards. The binding energy is the free atom's and the empty sheet's, less that of the deepest minimum that counts, which needn't lie on the path. A height is over the sheet's middle plane, as that lies about the atom. The solid metal is fcc Au.", "empty_sheet": {"cell": "Nb16S32", "unstrained_lattice_constant_A": 3.332, "faces_are_alike": true, "widest_straight_channel_radius_to_the_nuclei_A": 1.91, "cell_moment_muB": {"rev-vdW-DF2": 0.0, "r²SCAN+rVV10": 0.0, "RPBE": 0.03}, "work_function_of_the_upper_face_eV": 6.26}, "free_atom_moment_muB": {"rev-vdW-DF2": 1.0, "r²SCAN+rVV10": 1.0, "RPBE": 1.0}, "energies": {"barrier_from_above_eV": {"rev-vdW-DF2": 2.9, "r²SCAN+rVV10": 3.1, "RPBE": 2.93}, "binding_energy_eV": {"rev-vdW-DF2": 2.01, "r²SCAN+rVV10": 1.87, "RPBE": 1.14}, "top_over_the_free_atom_eV": {"rev-vdW-DF2": 0.89, "r²SCAN+rVV10": 1.23, "RPBE": 1.8}, "deepest_minimum_over_the_solid_metal_eV": {"rev-vdW-DF2": 1.36}, "top_over_the_solid_metal_eV": {"rev-vdW-DF2": 4.26}}, "agreement": {"barrier_from_above": "The 3 functionals span 0.20 eV (7% of rev-vdW-DF2's value), and agree on the sign.", "binding_energy": "The 3 functionals span 0.87 eV (43% of rev-vdW-DF2's value), and agree on the sign.", "top_over_the_free_atom": "The 3 functionals span 0.91 eV (102% of rev-vdW-DF2's value), and agree on the sign."}, "rates": {"about": "log₁₀ of the passages a second of an atom at the upper landing, by Arrhenius's law with an assumed, and not calculated, attempt frequency of 10¹³ per second. It leaves out getting away on the far side, and the atom's leaving by easier ways.", "at_100_C": {"rev-vdW-DF2": -26.2, "r²SCAN+rVV10": -28.9, "RPBE": -26.6, "spread_in_decades": 2.7}, "at_400_C": {"rev-vdW-DF2": -8.7, "r²SCAN+rVV10": -10.2, "RPBE": -8.9, "spread_in_decades": 1.5}}, "landing_from_above": {"height_A": 2.92, "nearest_neighbours_A": {"S": [2.47, 2.48, 2.48], "Nb": [2.92]}, "guest_hirshfeld_moment_muB": 0.0, "guest_bader_charge_e": 0.24, "largest_move_of_a_sheet_atom_A": 0.14, "cell_moment_muB": {"rev-vdW-DF2": 0.0, "r²SCAN+rVV10": 0.51, "RPBE": 0.17}, "work_function_of_the_upper_face_eV": 5.84}, "top_of_the_path": {"height_A": -0.75, "nearest_neighbours_A": {"S": [2.34, 2.37], "Nb": [2.79, 2.96, 3.0]}, "guest_hirshfeld_moment_muB": 0.0, "guest_bader_charge_e": -0.1, "sheet_bonds_opened": ["Nb–S from 2.48 to 4.74 Å", "Nb–S from 2.49 to 4.23 Å", "Nb–S from 2.47 to 4.75 Å", "Nb–S from 2.47 to 4.77 Å"], "sheet_bonds_made": ["Nb–S from 5.33 to 2.67 Å", "Nb–S from 4.17 to 2.40 Å"], "largest_move_of_a_sheet_atom_A": 2.47, "cell_moment_muB": {"rev-vdW-DF2": 0.0, "r²SCAN+rVV10": 2.8, "RPBE": 0.0}, "work_function_of_the_upper_face_eV": 5.98, "energy_of_bending_the_sheet_alone_eV": 4.65}, "path": {"about": "From above to below, in rev-vdW-DF2, without the finer mesh. Energies count from the landing from above, and the images' include the smearing's entropy.", "steps": [{"minimum_eV": 0.0, "height_A": 2.92, "nearest_neighbours_A": {"S": [2.47, 2.48, 2.48], "Nb": [2.92]}}, {"hop": "climbed", "top_eV": 2.95, "images_height_A": [2.92, 1.95, 1.74, 0.51, -0.75, -1.56, -1.84, -2.2, -2.92], "images_eV": [0.0, 0.81, 1.68, 2.17, 2.95, 2.63, 2.4, 0.64, 0.0], "images_cell_moment_muB": [0, 0, 0, 0, 0, 0, 0, 0, 0]}, {"minimum_eV": 0.0, "height_A": -2.92, "nearest_neighbours_A": {"S": [2.47, 2.48, 2.48], "Nb": [2.92]}}], "higher_paths_tops_eV": [3.24, 3.56]}, "structures": {"about": "Cartesian positions in Å, from rev-vdW-DF2, of the guest and of 24 of the sheet's atoms about its way.", "cell": [[13.329, 0.0, 0.0], [-6.664, 11.543, 0.0], [0.0, 0.0, 17.0]], "empty": ["Nb 0.02 1.92 0.00", "S 1.66 0.96 1.58", "S 1.66 0.96 -1.58", "S -0.01 3.85 1.56", "S -0.01 3.85 -1.56", "Nb 1.66 -0.95 0.00", "S 3.32 -1.92 1.56", "S 3.32 -1.92 -1.56", "Nb 3.31 1.93 0.00", "Nb -3.31 -3.85 0.00", "S -1.67 -4.81 1.58", "S -1.67 -4.81 -1.58", "Nb -5.00 -0.96 0.00", "S -3.34 -1.92 1.56", "S -3.34 -1.92 -1.56", "Nb -3.35 1.93 0.00", "S -1.67 0.96 1.55", "S -1.67 0.96 -1.55", "Nb -0.02 -3.84 0.00", "S 1.66 -4.81 1.55", "S 1.66 -4.81 -1.55", "Nb -1.66 -0.98 0.00", "S 0.00 -1.92 1.57", "S 0.00 -1.92 -1.57"], "landing_from_above": ["Au -1.66 -0.96 2.96", "Nb 0.07 1.91 0.00", "S 1.68 0.97 1.61", "S 1.67 0.96 -1.61", "S 0.00 3.87 1.54", "S -0.01 3.84 -1.56", "Nb 1.69 -0.90 0.01", "S 3.35 -1.93 1.55", "S 3.32 -1.92 -1.57", "Nb 3.31 1.91 -0.01", "Nb -3.28 -3.90 0.00", "S -1.67 -4.83 1.61", "S -1.67 -4.81 -1.61", "Nb -5.03 -0.90 0.01", "S -3.45 -1.99 1.58", "S -3.33 -1.92 -1.49", "Nb -3.40 1.92 0.01", "S -1.67 1.10 1.58", "S -1.67 0.96 -1.49", "Nb -0.04 -3.90 0.00", "S 1.68 -4.82 1.54", "S 1.66 -4.80 -1.57", "Nb -1.66 -0.97 0.04", "S 0.12 -1.99 1.59", "S 0.00 -1.92 -1.50"], "top_of_the_path": ["Au -0.94 -1.10 -1.09", "Nb -0.11 1.85 0.10", "S 1.64 0.90 1.54", "S 1.65 0.98 -1.51", "S 0.10 3.83 1.59", "S -0.04 3.73 -1.52", "Nb 1.84 -1.06 -0.10", "S 3.37 -1.90 1.62", "S 3.67 -1.92 -1.51", "Nb 3.37 1.94 0.08", "Nb -3.30 -3.92 -0.54", "S -1.68 -4.58 1.24", "S -1.45 -4.95 -1.80", "Nb -5.36 -0.61 0.97", "S -3.29 -1.81 0.79", "S -3.27 -2.66 -2.76", "Nb -3.30 2.06 0.43", "S -1.65 1.02 1.77", "S -2.03 0.95 -1.57", "Nb 0.19 -3.75 -0.26", "S 1.65 -4.70 1.54", "S 1.90 -4.99 -1.54", "Nb -3.71 -0.91 -1.37", "S 0.08 -1.90 1.31", "S 0.78 -2.30 -2.12"]}, "run_times": ["relaxation with rev-vdW-DF2 in our DFT code (3 atoms): 11 s on 8 vCPUs (AMD EPYC).", "starting structures, relaxed by the learned potential PET-MAD-S 1.6 (48 atoms): 43 s on 4 vCPUs (AMD EPYC).", "rev-vdW-DF2 relaxations in our DFT code, with searches for lower electronic states, 14 runs (48 to 49 atoms): 61 to 216 s each on 16 vCPUs (AMD EPYC, Intel Xeon).", "a search for resting places and paths, by the learned potential PET-MAD-S 1.6 (49 atoms): 1,291 s on 8 vCPUs (AMD EPYC).", "rev-vdW-DF2 climbing elastic band in our DFT code, with a search for lower electronic states at its top, 5 runs (49 atoms): 459 to 1,163 s each on 16 vCPUs (AMD EPYC, Intel Xeon).", "single points in our DFT code, with searches for lower electronic states, by rev-vdW-DF2, r²SCAN+rVV10, RPBE, 5 runs (1 to 49 atoms): 34 to 1,831 s each on 16 vCPUs (AMD EPYC, AMD EPYC 9755, Intel Xeon).", "single points in our DFT code, with searches for lower electronic states, by rev-vdW-DF2 (48 atoms): 99 s on 16 vCPUs (AMD EPYC).", "rev-vdW-DF2 relaxation of the solid metal in our DFT code (1 atoms): 13 s on 8 vCPUs (AMD EPYC)."]}